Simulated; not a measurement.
{"formula": "Ba3OsN3", "space_group": "P6_3/m", "property": "band gap", "method": {"name": "HSE06, without phonons or spin–orbit coupling", "program": "dft", "known_error": "In our one test on a magnet of a 4d or 5d metal HSE06's gap was about 2 eV wider than the measured one, and in 44 magnetic insulators of 3d metals it missed by 0.7 eV on average."}, "notes": ["HSE06's band edges were sought on its k-mesh, at points where the ground state's bands lie at or near their edges, and where its own levels pointed to a narrower gap. So a place that symmetry doesn't fix is usually taken from those bands, and is only rough.", "Spin–orbit coupling, which is left out, may change this gap.", "An atomic sphere holds only a third to three quarters of a 4d or 5d ion's spin.", "Coordinates of k are in the reciprocal axes of the conventional cell.", "The remaining notes are on the crystal's structure and ground state.", "The magnetic orders were compared without spin–orbit coupling, which is strong on Os, and can change which is lowest.", "r²SCAN can choose the wrong magnetic order, or give one to a crystal that really has none."], "caution": "Some of these results are doubtful; see the notes after them.", "values": {"band_gap_eV": 0.49, "gap_type": "indirect", "valence_top_at": "A", "conduction_bottom_at": "near k = (0.1, 0.19, 0.5)", "least_direct_gap_eV": 0.54, "least_direct_gap_at": "A", "band_gap_with_spin_orbit_eV": null, "sizes_of_the_largest_moments_within_atomic_spheres_μB": {"Os": 0.56, "N": 0.17}}, "structure": {"cell": {"a": 8.165, "c": 5.636}, "sites": [["Ba", "6h", 0.3631, 0.1015, 0.25], ["Os", "2c", "1/3", "2/3", 0.25], ["N", "6h", 0.1161, 0.6832, 0.25]], "relaxed_in": "r²SCAN", "starting_structure": "a calculated one from the Materials Project"}, "ground_state": {"method": "r²SCAN", "program": "dft", "energy_above_hull_meV_per_atom": 0, "band_gap_eV": 0.39, "band_gap_with_spin_orbit_eV": 0.29, "magnetic_order": "antiferromagnetic"}, "notes_on_the_results": {"notes": ["At their nearest, the two edges' k-points lie 0.22 Å⁻¹ apart.", "HSE06 can hold up moments and open a false gap in a compound of a 4d or 5d metal that is really a metal, as many ruthenates and molybdates are.", "HSE06 with spin–orbit coupling isn't set up here for magnets. The change that the coupling makes in r²SCAN would leave a gap of 0.39 eV, but what it does to this partly filled shell there needn't hold in HSE06."]}, "run_times": {"this_property": ["HSE06 single point with band energies (14 atoms, 36 k-points, bands at 3 k-points, spin-polarised): 52 s on 16 vCPUs (AMD EPYC).", "PBEsol+U single point, 4 runs (14 atoms, 12 k-points, spin-polarised): 8 to 25 s each on 4 vCPUs, summing to 62 s.", "PBEsol+U search for the lowest filling of the orbitals (14 atoms, 12 k-points, spin-polarised, light settings): 11 s on 4 vCPUs (AMD EPYC).", "HSE06 single point with band energies (14 atoms, 36 k-points, bands at 3 k-points, spin-polarised): 2.2 min on 16 vCPUs (AMD EPYC).", "Together these used 54 vCPU-minutes."]}}